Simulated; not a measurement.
{"material": "amorphous Ga₉₅Mg₅ oxide", "nominal_atomic_percent": {"Ga": 38.38, "Mg": 2.02, "O": 59.6}, "how_its_cells_were_made": "The learned potential PET-MAD-S 1.6 cooled 6 melts of about 99 atoms (starting temperature 2700 to 3200 K) at 60 to 210 K/ps, with its pressure corrected to DFT's, to 45% of their starting temperature, and then to 300 K in a few ps. VASP, in r²SCAN+rVV10 without spin, then relaxed each glass's atoms and volume at 0 K. Springs kept the hot anions from pairing. So fast a quench leaves more disorder than a real glass has, and the composition may really crystallise or unmix.", "cell": "Number 3 of 6. One cell's values scatter about the glass's.", "atoms_in_the_cell": {"Ga": 38, "Mg": 2, "O": 59}, "structure": {"method": "A learned potential's quench, last relaxed in r²SCAN+rVV10 by our DFT code.", "cubic_cell_side_angstrom": 10.561, "positions_angstrom": {"Ga": [[6.12, 5.14, 5.26], [5.78, 2.04, 4.23], [6.35, 3.34, 10.08], [5.83, 7.29, 7.18], [4.54, 2.41, 1.73], [3.11, 3.99, 9.56], [8.86, 6.75, 5.99], [7.0, 0.66, 0.44], [10.29, 0.75, 6.52], [1.27, 5.8, 0.0], [2.8, 3.49, 4.61], [6.98, 4.28, 2.77], [9.93, 8.96, 3.99], [9.12, 3.97, 5.65], [0.54, 2.0, 9.56], [2.31, 9.27, 7.51], [1.47, 7.72, 2.16], [3.02, 5.38, 7.02], [1.4, 3.32, 1.74], [10.01, 9.88, 0.55], [8.98, 1.59, 3.71], [4.68, 9.88, 2.24], [8.75, 5.38, 8.66], [9.17, 3.1, 1.16], [3.54, 8.14, 10.31], [2.64, 1.82, 7.23], [1.05, 5.84, 4.22], [9.09, 6.47, 1.7], [7.32, 8.75, 1.89], [2.04, 0.17, 1.46], [10.52, 7.64, 8.73], [6.35, 6.53, 10.27], [7.6, 9.88, 5.49], [8.05, 1.35, 8.26], [2.2, 0.0, 4.7], [4.72, 6.83, 2.54], [5.23, 2.97, 7.43], [4.92, 10.32, 6.42]], "Mg": [[4.85, 0.05, 9.54], [7.87, 8.92, 8.57]], "O": [[8.41, 10.3, 1.29], [0.4, 10.29, 4.99], [5.31, 1.67, 0.06], [2.96, 6.9, 2.8], [2.47, 4.53, 0.65], [6.83, 2.67, 8.27], [2.36, 1.78, 5.32], [7.36, 2.45, 3.25], [9.87, 1.67, 8.28], [2.66, 1.97, 1.54], [2.34, 5.2, 5.35], [8.56, 0.05, 6.94], [6.29, 7.69, 8.88], [0.35, 6.2, 1.7], [10.14, 2.16, 2.4], [7.05, 0.06, 9.17], [8.91, 7.14, 7.85], [4.84, 3.96, 9.06], [5.66, 8.43, 2.98], [9.07, 4.17, 7.43], [5.86, 3.35, 5.72], [3.76, 9.05, 8.68], [3.5, 9.82, 0.66], [6.0, 9.65, 0.81], [8.81, 7.95, 2.79], [4.41, 1.1, 7.64], [1.84, 7.59, 0.12], [4.29, 3.1, 3.59], [0.61, 9.41, 1.96], [7.27, 5.04, 9.71], [2.4, 5.5, 8.73], [1.23, 7.86, 7.5], [5.32, 0.97, 2.67], [10.24, 6.02, 9.66], [0.18, 3.4, 0.21], [6.11, 0.58, 5.31], [2.9, 10.16, 3.09], [1.42, 4.1, 3.39], [7.1, 6.3, 6.29], [3.29, 9.61, 5.92], [6.22, 9.02, 6.61], [8.51, 4.71, 1.78], [4.74, 6.91, 0.56], [4.62, 6.12, 6.51], [1.42, 0.37, 7.45], [9.64, 2.21, 5.37], [0.76, 0.55, 0.09], [3.46, 3.51, 6.83], [10.11, 5.57, 5.32], [2.2, 2.49, 8.95], [7.94, 2.29, 0.1], [8.5, 10.41, 3.94], [9.63, 8.98, 9.59], [5.74, 5.6, 3.45], [7.66, 7.24, 0.77], [7.83, 4.64, 4.49], [0.77, 7.65, 3.95], [8.82, 8.44, 5.42], [5.77, 3.85, 1.32]]}}, "density": {"method": "The volume that VASP's r²SCAN+rVV10 gave after the learned potential's quench.", "known_error": "It was 4% from the measured density (root mean square) in 45 oxide glasses and dense films.", "g_per_cm3": 5.13}, "thermal_conductivity": {"method": "Calculated by the harmonic theory of Allen and Feldman, in r²SCAN+rVV10 without spin, by our plane-wave PAW DFT code. That relaxed the cell's atoms again at its volume, to 0.003 eV/Å, and found its force constants by perturbation theory, at 500 eV and Γ. They were interpolated to 4×4×4 wavevectors, with the long-ranged forces of the Born charges. A mode's diffusivity sums its couplings to the others by the heat flux, and we gave that sum's delta function a Gaussian's standard deviation of 1.1 meV, which is four spacings of the lower half of the modes. The modes have Bose–Einstein statistics, and the structure is frozen at every temperature. Anharmonicity, the long free paths of sound waves, any electrons' heat and a film's interfaces are left out.", "known_error": "It usually reads low, and it failed its check on films. For about 55 bulk oxide glasses at room temperature, it gave a median 0.8 of the measured value, and 0.65 to 1.1 for eight in ten. About a quarter of those were measured as diffusivities, which we multiplied by our own heat capacities. For 19 oxide and nitride films the median was 0.8 too, but that range was 0.5 to 1.6, and it predicted the changes between one laboratory's films no better than assuming none. In–Zn and In–Ga–Zn oxides read 0.45 to 0.75, and no oxide of Hf or Zr could be checked. Other temperatures are nearly unchecked, and the cold values can be much lower still, as Si₃N₄'s was at 100 K.", "at_300_k_w_per_m_k": 0.919, "along_x_y_and_z_at_300_k_w_per_m_k": [0.997, 0.864, 0.898], "by_temperature_w_per_m_k": {"100 K": 0.5, "150 K": 0.671, "200 K": 0.785, "250 K": 0.864, "300 K": 0.919, "400 K": 0.989, "500 K": 1.03, "600 K": 1.05}}, "dielectric_response": {"method": "Perturbation theory in r²SCAN+rVV10 by our DFT code, on a shifted 2×2×2 mesh, with the ions' part from the harmonic modes at Γ. One soft mode can dominate that part in a cell.", "known_error": "These weren't themselves checked against measurements. In 356 oxide cells both constants were a median 2% above those of a method in VASP, whose static constant erred by about 25% against measured oxides. That one was 1.6 to 1.8 times too high for five of nine films with much La or Zr, and only 0.4 to 0.6 of the four highest measured constants, those of Nb₂O₅, SrTa₂O₆, LaLuO₃ and a bismuth borate.", "electronic_dielectric_constant": 3.54, "static_dielectric_constant": 11.0, "mean_born_charges_e": {"Ga": 2.93, "Mg": 2.17, "O": -1.96}}, "notes_on_the_results": {"remarks": ["1 of the 6 melts showed Bragg peaks at first, and ended amorphous only when cooled again, faster."]}, "run_times": ["r²SCAN+rVV10 relaxation, perturbation theory with a field and Allen–Feldman sums in our DFT code (99 atoms): 513 s on 16 vCPUs (AMD EPYC)."]}